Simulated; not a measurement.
{"step": "CH3C* → CH3* + C*", "face": "Rh(111)", "about": "Part of a network of reactions for the thermal atomic layer deposition of Rh on itself. The slab was cut from the crystal at rev-vdW-DF2's lattice (a = 3.811 Å), and is 6.6 Å thick, with its lowest 50% of atoms held. In rev-vdW-DF2's tests of this slab with Cl, CO and an adatom, a finer k-mesh than the energies' moved an energy of adsorption by up to 0.01 eV (0.6%), a wider cell (where the site was the same) by 0.04 eV (2.1%), and more held layers by 0.06 eV (3.0%), where the percentages are of those energies' mean size. The clean slab has no moment in rev-vdW-DF2, but r²SCAN+rVV10 has a magnetic state that is 3 meV an atom lower, which isn't used.", "method": "Plane-wave PAW DFT in our DFT code. rev-vdW-DF2 made the structures and vibrations, from starts that learned potentials proposed, and r²SCAN+rVV10, optB88-vdW and RPBE are single points on those structures. optB88-vdW is close kin to rev-vdW-DF2, so their agreement shows little, and RPBE has no dispersion, so it binds large fragments too weakly. A star marks what is adsorbed. Each fragment is alone in its cell on a clean face, where a film that grows is crowded and rough. Energies are electronic, with no zero-point energy unless they say so. The slab is Rh64, with its lowest 32 atoms held, in a cell of 1.01 nm² by 22.5 Å, with a dipole correction. Its k-mesh is 2×2 shifted for structures and 3×3 shifted for energies, which are extrapolated from a Gaussian smearing of 0.2 eV. Each energy had a search for lower electronic states. rev-vdW-DF2's also tested for a magnet, and the other methods have spin only where it found one. Wavenumbers are with the slab held still, so by the reduced mass the stretch of a bond to one of its atoms is too low, by up to about half where that atom is much the lighter. Reactants and products are each at their lowest found, and apart, from runs that aren't among those timed here. Atoms count as bonded within 1.22 times the sum of their covalent radii plus 0.1 Å, and hollows of different stacking aren't told apart.", "search": "The learned potential PET-MAD began 18 scans and 40 guesses with the bonds half made, and refined the lowest, which it also tried at 24 other places. Another learned potential climbed from 32 copies of the lowest tops. DFT tried 2 of the lowest paths, and a lower one may exist. Moves between sites and conformers are taken to be faster than the step. One calculator jumped between all these structures, which is the likely cause of any warning on its trajectory's energy.", "known_errors": ["Against 15 barriers of small molecules on Ru, Rh, Ir and NiAl, derived from measurements (three are those of functionals that match molecular beams, one of them RPBE), the mean absolute error was 0.41 eV (46% of the mean size) in rev-vdW-DF2, 0.50 (55%) in r²SCAN+rVV10, 0.35 (39%) in optB88-vdW and 0.16 (18%) in RPBE. On average rev-vdW-DF2 put the 7 from the gas 0.56 eV (77%) too low, the 5 splittings on the surface 0.29 eV (31%) too low and the 3 recombinations 0.28 eV (22%) too high. In rev-vdW-DF2, 29 differences between them of over 0.2 eV (0.87 on average) were 58% off, and 86% had the right sign. So rev-vdW-DF2 missed our pass mark (0.2 eV and 25%, with differences under 50% off and 85% right in sign). RPBE met it. Trends between faces are barely tested. No measured case had a halogen, a precursor or a large ligand, or was on Mo or a silicide.", "A random 162 steps were searched again on PET-MAD alone, about three times as hard and from another seed. In rev-vdW-DF2 its top was over 0.1 eV lower (about 14% of a typical barrier) in 24, and that much higher in 11. Only 10 of the lower ones were converged saddles that lead to the products, and those were at most 0.5 eV lower.", "As a test of the program alone, VASP made r²SCAN+rVV10 single points on the same structures for 1099 steps of smaller fragments without spin. Its barriers differed from our DFT code's by a mean 0.004 eV (0.6% of their mean size), and by at most 0.03."], "outcome": "The top is a saddle that was converged on DFT's forces, with a negative curvature along its mode. DFT relaxations from its two sides gave the structures before and after it. Those could stop at 0.05 eV/Å, so either may be a shelf and no true minimum.", "top_above_the_reactants_eV": {"rev-vdW-DF2": 1.69, "r²SCAN+rVV10": 1.66, "optB88-vdW": 1.72, "RPBE": 1.8, "range": "0.14 eV, 8% of their mean size (0.06 eV without RPBE)"}, "reaction_energy_eV": {"rev-vdW-DF2": 0.89, "r²SCAN+rVV10": 0.7, "optB88-vdW": 1.0, "RPBE": 1.18, "range": "0.48 eV, 51% of their mean size (0.30 eV without RPBE)", "signs": "agree"}, "rates": {"about": "By transition-state theory, at kT/h over the highest in free energy of the top and the two sides, with no tunnelling, diffusion or count of equivalent paths. Where two fragments meet, a constant is per site, and is to be multiplied by both coverages. The adsorbate's atoms vibrate harmonically on a rigid slab, with imaginary modes and those under 50 cm⁻¹ raised to that, which understates the entropy of what is loosely bound.", "°C": [200, 300, 400], "forward": {"rev-vdW-DF2_zero_point_change_to_the_top_eV": -0.07, "rev-vdW-DF2_prefactor_over_the_top_at_300_°C_per_s": "1.3e+13", "log10_rate_constant_per_s": {"rev-vdW-DF2": [-4.1, -1.0, 1.1], "r²SCAN+rVV10": [-3.8, -0.8, 1.3], "optB88-vdW": [-4.5, -1.3, 0.9], "RPBE": [-5.4, -2.1, 0.2], "range": [1.6, 1.3, 1.1], "range_without_RPBE": [0.7, 0.5, 0.4]}}, "backward": {"rev-vdW-DF2_zero_point_change_to_the_top_eV": 0.05, "rev-vdW-DF2_prefactor_over_the_top_at_300_°C_per_s": "3.1e+13", "log10_rate_constant_per_s": {"rev-vdW-DF2": [4.4, 6.0, 7.1], "r²SCAN+rVV10": [2.7, 4.6, 5.9], "optB88-vdW": [5.3, 6.7, 7.8], "RPBE": [6.2, 7.5, 8.4], "range": [3.5, 2.9, 2.5], "range_without_RPBE": [2.6, 2.1, 1.9]}}}, "in_rev-vdW-DF2": {"apart": {"CH3C*": "C to 3 Rh", "CH3*": "C to 3 Rh", "C*": "C to 3 Rh"}, "along_the_path": {"before": {"eV_against_the_top_on_the_structures_mesh": -1.65, "parting_C1–C2_Å": 1.5, "bonded": "C to 3 Rh"}, "top": {"eV_against_the_top_on_the_structures_mesh": 0.0, "parting_C1–C2_Å": 2.07, "bonded": "C to 3 Rh; C to 1 Rh"}, "after": {"eV_against_the_top_on_the_structures_mesh": -0.58, "parting_C1–C2_Å": 3.08, "bonded": "C to 3 Rh; C to 2 Rh; H to 1 Rh"}}, "at_the_top": {"bonds_to_the_slab_Å": {"C1–Rh(s)": [1.89, 1.89, 1.91], "C2–Rh(s)": [2.25]}, "own_bonds_Å": {"C2–H3": 1.09, "C2–H4": 1.1, "C2–H5": 1.09}, "bader_charge_e": -0.32, "bader_charges_e": {"C1": -0.34, "C2": -0.13, "H3": 0.05, "H4": 0.06, "H5": 0.05}, "work_function_eV": {"clean": 5.43, "with_it": 5.11}, "d_band_centre_of_the_bonded_atoms_when_clean_eV": -1.77, "largest_move_of_a_slab_atom_Å": 0.17, "wavenumbers_cm-1": "385i 8i 112 353 368 522 530 706 799 1133 1362 1382 2903 3037 3102", "structure_Å": "C1 0.00 0.00 1.06; C2 -0.03 1.58 2.39; H3 -0.97 1.25 2.84; H4 0.03 2.68 2.38; H5 0.85 1.16 2.89; Rh(s) -1.42 -0.76 0.08; Rh(s) 1.42 -0.77 0.08; Rh(s) 0.00 1.68 0.15"}}, "run_times": ["a search for a fragment's poses with the learned potential PET-MAD (69 atoms): 118 s on 16 vCPUs (AMD EPYC).", "a search for a step's saddles with the learned potential PET-MAD (69 atoms): 747 s on 16 vCPUs (AMD EPYC).", "rev-vdW-DF2 search for a saddle and its ends in our DFT code, with the learned potential PET-MAD choosing the steps (69 atoms): 387 s on 16 vCPUs (AMD EPYC).", "rev-vdW-DF2 relaxation of a slab in our DFT code (64 atoms): 27 s on 16 vCPUs (AMD EPYC).", "rev-vdW-DF2 single point on a slab in our DFT code, with a search for lower electronic states, 3 runs (64 to 69 atoms): 21 to 254 s each on 16 vCPUs (AMD EPYC).", "r²SCAN+rVV10 single point on a slab in our DFT code, with a search for lower electronic states, 2 runs (64 to 69 atoms): 103 to 152 s each on 16 vCPUs (AMD EPYC).", "optB88-vdW single point on a slab in our DFT code, with a search for lower electronic states, 2 runs (64 to 69 atoms): 43 to 46 s each on 16 vCPUs (AMD EPYC).", "RPBE single point on a slab in our DFT code, with a search for lower electronic states, 2 runs (64 to 69 atoms): 26 to 33 s each on 16 vCPUs (AMD EPYC).", "searches for saddles and their ends with a learned potential, and not DFT (69 atoms): 24 s on one shared H100.", "rev-vdW-DF2 force constants of an adsorbate by finite differences in our DFT code (69 atoms): 342 s on 16 vCPUs (AMD EPYC)."]}